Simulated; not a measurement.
{"formula": "Sr2Pb2YCu3O8", "space_group": "Pmna", "property": "relaxed structure and formation energy", "method": {"name": "r²SCAN", "program": "dft", "known_error": "On oxides and halides in our tests, it missed measured formation enthalpies by 0.07 eV per atom and volumes by 1% on average. Its competing phases and elements may have used any of our builds. Put on one zero, their energies agreed within 0.13 meV per atom in nine of ten, but about one magnetic run in fifty ended in another state."}, "notes": ["A learned potential took the relaxation's first steps, and DFT finished it. No distortion of lower symmetry was looked for, except any that an order of spins or orbitals brings, so the crystal may be unstable against one.", "The values with spin–orbit coupling rest on a further run, with no atom moved and the spins started along c. All the others leave it out. In our tests on four compounds of Pb, formation energies lay 0.12 eV per atom below measured enthalpies on average without the coupling, and 0.03 below with it.", "The hull is built from a list of measured and predicted phases of these elements, in the same method. Most of those were relaxed by a learned potential and then loosely by DFT, which in a few left the potential's cell as it was.", "In our tests the cohesive energies of 22 transition metals missed by 0.4 eV per atom on average, and a compound carries its elements' errors in proportion.", "Without spin–orbit coupling, which lowers free atoms of Tl, Pb, Bi and Po, the cohesive energy is too high.", "A label such as Cu1 counts that element's sites, in the structure's order.", "r²SCAN binds monovalent Cu in oxides too weakly against divalent Cu and the metal, by about 0.1 eV for each Cu atom in our test against measurement. So it makes Cu₂O unstable against CuO and Cu, though the real one is stable.", "r²SCAN can choose the wrong magnetic order, or give one to a crystal that really has none."], "caution": "Some of these results are doubtful; see the notes after them.", "structure": {"cell": {"a": 5.359, "b": 15.749, "c": 5.429}, "sites": [["Sr", "4h", 0, 0.22, 0.0005], ["Pb", "4h", 0, 0.3874, 0.4915], ["Y", "2a", 0, 0, 0], ["Cu", "2d", 0, 0.5, 0], ["Cu", "4h", 0, 0.1035, 0.5003], ["O", "4g", 0.25, 0.0929, 0.25], ["O", "4g", 0.25, 0.9087, 0.25], ["O", "4h", 0, 0.2502, 0.508], ["O", "4h", 0, 0.3847, 0.065]], "relaxed_in": "r²SCAN", "before_relaxation": {"source": "a calculated one from the Materials Project", "space_group": "Pmna", "cell": {"a": 5.416, "b": 15.951, "c": 5.488}, "sites": [["Sr", "4h", 0, 0.221, 0.0033], ["Pb", "4h", 0, 0.3886, 0.4932], ["Y", "2a", 0, 0, 0], ["Cu", "2d", 0, 0.5, 0], ["Cu", "4h", 0, 0.1039, 0.5008], ["O", "4g", 0.25, 0.0923, 0.25], ["O", "4g", 0.25, 0.9093, 0.25], ["O", "4h", 0, 0.2514, 0.5117], ["O", "4h", 0, 0.385, 0.0667]]}}, "values": {"formation_energy_eV_per_atom": -1.926, "energy_above_hull_meV_per_atom": 9, "cohesive_energy_eV_per_atom": 4.91, "band_gap_eV": 0.49, "gap_is_direct": false, "least_direct_gap_eV": 0.76, "density_g_per_cm3": 7.23, "volume_Å3_per_atom": 14.32, "magnetic_order": "antiferromagnetic", "kind_of_order_is_decided_in_this_method": true, "net_moment_μB_per_formula_unit": 0.0, "formation_energy_with_spin_orbit_eV_per_atom": -1.899, "band_gap_with_spin_orbit_eV": 0.46, "dimensions_of_bonding": 3, "is_polar": false, "nearest_neighbours_Å": {"Cu–O": 1.85, "Pb–O": 2.16, "Y–O": 2.39, "Sr–O": 2.62}, "neighbours": {"Sr": "9 O at 2.62 to 2.80 Å", "Pb": "4 O (1 at 2.16, 1 at 2.32 and 2 at 2.70 Å, the nearest two 91° apart) [PbO₄, all to one side, with angles of 83, 89, 91 and 167°; 1 more O at 3.11 Å]", "Y": "8 O (4 at 2.39 and 4 at 2.40 Å) [YO₈ cube]", "Cu1": "2 O at 1.85 Å (180° apart)", "Cu2": "5 O (4 at 1.92 and 1 at 2.31 Å) [CuO₅ square pyramid]", "O1 and O2": "2 Cu at 1.92 Å (168 to 170° apart), 2 Y at 2.39 to 2.40 Å and 2 Sr at 2.76 to 2.78 Å", "O3": "1 Pb at 2.16 Å, 1 Cu at 2.31 Å (Pb–O–Cu 177°) and 4 Sr (3 at 2.72 and 1 at 2.80 Å)", "O4": "1 Cu at 1.85 Å, 3 Pb (1 at 2.32 and 2 at 2.70 Å) and 1 Sr at 2.62 Å"}, "shortest_distances_of_other_pairs_Å": {"Y–Cu": 3.14, "Pb–Cu": 3.2, "Sr–Cu": 3.25, "Cu–Cu": 3.26, "Sr–Y": 3.46, "Pb–Pb": 3.55, "Sr–Pb": 3.75, "Sr–Sr": 3.81, "Y–Y": 3.81}, "lowest_mixture_of_other_formulas": [{"formula": "SrCuO2", "space_group": "Cmcm", "share_of_atoms": 0.5, "formation_energy_eV_per_atom": -1.941, "structure_is_from": "the Materials Project"}, {"formula": "PbO", "space_group": "P4/nmm", "share_of_atoms": 0.25, "formation_energy_eV_per_atom": -1.248, "structure_is_from": "the Materials Project"}, {"formula": "Y2O3", "space_group": "Ia-3", "share_of_atoms": 0.156, "formation_energy_eV_per_atom": -3.871, "structure_is_from": "the Materials Project"}, {"formula": "CuO", "space_group": "C2/c", "share_of_atoms": 0.062, "formation_energy_eV_per_atom": -0.771, "structure_is_from": "the Materials Project"}, {"formula": "Cu", "share_of_atoms": 0.031}], "energy_above_that_mixture_meV_per_atom": 9}, "notes_on_the_results": {"notes": ["Through its 9 O, Sr shares faces with 4 Sr, 1 Y and 4 Cu, edges with 3 Pb, and corners with 4 Sr, 1 Pb, 4 Y and 1 Cu. Through its 4 O, Pb shares edges with 3 Sr and 2 Pb, and corners with 1 Sr, 2 Pb (Pb–O–Pb 167°) and 4 Cu. Through its 8 O, Y shares faces with 2 Sr, edges with 4 Y and 8 Cu, and corners with 8 Sr. Through its 2 O, Cu1 shares corners with 2 Sr and 6 Pb. Through its 5 O, Cu2 shares faces with 4 Sr, edges with 4 Y, and corners with 1 Pb and 4 Cu (Cu–O–Cu 168 to 170°).", "The formation energy is relative to fcc Sr (ferromagnetic in r²SCAN, unlike the real metal; the moments lower that metal by about 8 meV per Sr atom), fcc Pb, hcp Y (ferromagnetic in r²SCAN, unlike the real metal; the moments lower that metal by about 40 meV per Y atom), fcc Cu and O₂ molecules.", "Another structure of this formula, one from the Materials Project in space group P2_1/c, lies 2 meV per atom below the crystal, which counts as a tie, and has nearly the same volume.", "The relaxed crystal is itself among the listed phases, one from the Materials Project, and the Materials Project or the COD lists a sample in its space group.", "The band gap is indirect, from the zone-boundary point k = (0, 0.5, 0.5) to the zone-boundary point k = (0.5, 0.5, 0.5). The least direct gap lies at the zone-boundary point k = (0.5, 0.5, 0.5). Here k is in the reciprocal axes of the conventional cell.", "Spin–orbit coupling changes the gap by at most a third, and on average narrows the direct gaps by under a third of the least one, so the bands are taken not to be inverted by it. Its band edges weren't searched for again with spin–orbit coupling, so its gap with that may be too wide.", "Without a U, the gap in r²SCAN of a compound with moments on an open d shell can be several times too narrow."]}, "run_times": {"relaxation_and_ground_state": ["The learned potential PET-MAD, first guess at the structure, which DFT may not use (32 atoms): 15 s on 4 vCPUs (Intel Xeon).", "r²SCAN single point, 3 runs (32 atoms, 18 k-points, spin-polarised): 36 to 39 s each on 4 vCPUs (AMD EPYC), summing to 1.9 min.", "r²SCAN single point, 10 runs: from 8 s (32 atoms, 72 k-points, light settings) to 54 s (64 atoms, 36 k-points, spin-polarised, light settings) on 16 vCPUs (AMD EPYC), summing to 4.9 min.", "r²SCAN relaxation, 6 runs (32 atoms, 100 k-points, spin-polarised): from 44 s (5 steps) to 89 s (7 steps) on 16 vCPUs (AMD EPYC), summing to 6.1 min.", "r²SCAN single point, 2 runs (32 atoms, 72 k-points, spin-polarised, light settings): 2.7 to 6.2 min each on 16 vCPUs (AMD EPYC).", "r²SCAN single point with band energies, 4 runs (32 atoms, spin-polarised): from 39 s (32 k-points, bands at 13 k-points) to 1.8 min (100 k-points, bands at 92 k-points) on 16 vCPUs (AMD EPYC), summing to 4.7 min.", "r²SCAN+SOC single point with band energies (32 atoms, 32 k-points, bands at 13 k-points): 64 s on 16 vCPUs (AMD EPYC).", "Together these used 7.0 vCPU-hours."]}}